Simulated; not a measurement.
{"formula": "NbVSn4", "space_group": "I4/mcm", "property": "magnetic ground state among collinear orders", "method": {"name": "r²SCAN", "program": "dft", "known_error": "On metals of V to Ni other than oxides and halides in our tests, it told rightly whether a magnet has a net moment or is an antiferromagnet in 82 of 96, made strong magnets' net moments 14% too large on average, and gave moments to 13 of 22 that have no magnetic order. Its competing phases and elements may have used any of our builds. Put on one zero, their energies agreed within 0.13 meV per atom in nine of ten, but about one magnetic run in fifty ended in another state."}, "notes": ["The moments are spins alone, and a site's is that within a sphere whose radius is about 0.4 of its atom's shortest bond.", "The values with spin–orbit coupling rest on a further run, with no atom moved and the spins started along c. All the others leave it out.", "The polarisation is averaged over about 0.1 eV.", "Moments that are too large can reverse the polarisation's sign, as they do in iron.", "r²SCAN puts grey tin, the reference for Sn, about 0.1 eV per atom too far below white tin, the metal (against the real difference in Mehl et al., arXiv:2010.07168). So a metal's formation energy can be about 0.1 eV too high for each Sn atom, as our fit to measured intermetallics also finds, with a wide scatter. That changes its energy above the hull only where elemental Sn is a competing phase.", "In our tests r²SCAN made most magnetic metals' net moments too large, a few by over half. A weak moment can be several times too large, and even a large one may not be real."], "caution": "Some of these results are doubtful; see the notes after them.", "values": {"magnetic_order": "ferrimagnetic", "kind_of_order_is_decided_in_this_method": true, "net_moment_μB_per_formula_unit": 0.05, "magnetisation_T": 0.005, "site_moments_μB": {"Nb": 1.11, "V": -1.56}, "spin_polarisation_at_fermi_level_percent": 44, "with_spin_orbit": {"sizes_of_spin_moments_μB": {"Nb": 1.12, "V": 1.57}, "net_spin_moment_μB_per_formula_unit": 0.06}, "without_it_on_the_same_k_points": {"sizes_of_spin_moments_μB": {"Nb": 1.13, "V": 1.58}, "net_spin_moment_μB_per_formula_unit": 0.07}, "list_of_orders": [{"order": "the ground state's order (spins opposed in all of the Nb–V pairs at 2.83 Å and none of the Nb–Nb pairs at 4.82 Å)", "energy_meV_per_magnetic_atom": 0}, {"order": "spins opposed in all of the Nb–V pairs at 2.83 Å and half of the Nb–Nb pairs at 4.82 Å (0.8 μB on Nb)", "energy_meV_per_magnetic_atom": 42}, {"order": "spins opposed in all of the Nb–V pairs at 2.83 Å and all of the Nb–Nb pairs at 4.82 Å (0.7 μB on Nb and 1.2 μB on V)", "energy_meV_per_magnetic_atom": 63}]}, "structure": {"cell": {"a": 6.818, "c": 11.326}, "sites": [["Nb", "4c", 0, 0, 0], ["V", "4a", 0, 0, 0.25], ["Sn", "16l", 0.1585, 0.6585, 0.134]], "relaxed_in": "r²SCAN", "starting_structure": "a calculated one from the Alexandria database"}, "ground_state": {"method": "r²SCAN", "program": "dft", "energy_above_hull_meV_per_atom": 90}, "notes_on_the_results": {"notes": ["By their coarse meshes of k-points, the list's energies can be several meV off.", "Spins are opposed in all of the Nb–V pairs at 2.83 Å.", "This is the lowest state found from 12 collinear starts. The list's distances and energies, per Nb or V atom, are from rougher runs with fewer k-points, on the structure relaxed from parallel spins. Some spins of a parallel start turned over by themselves, so there is no relaxed parallel state to compare with. The list leaves out further states, from +67 up."]}}